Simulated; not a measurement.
{"formula": "CaVO2", "space_group": "R-3m", "property": "orbital make-up of the electronic states", "method": {"name": "r²SCAN+U (U = 1 eV on V), with Löwdin's projections of the states", "program": "our DFT code", "known_error": "In our tests on eleven compounds of Cr to Ni, VASP's U, which acts on other orbitals than our DFT code's, gave the d states 1 to 9 points more of the valence edge, in one made the lowest empty state another band's, and moved the d states' centre up by up to 0.4 eV and the anion's p down by up to 0.6 in the five where those were compared, while another choice of orbitals often changes a share by 10 to 60% of itself."}, "notes": ["Our DFT code projects the states on free atoms' orbitals, made orthogonal by Löwdin's method, and our own script averages over energy, so counts and shares are approximate.", "A shell's centre is the mean energy of the middle 80% of its filled states, over all its element's atoms, and its marks are the means around their 10% and 90% points. Its count includes its share of the bonds, so a formally empty shell has one too.", "What a shell has below the lowest energy that is counted, as in the 2s bands of N, O and F, is left out, so its count can be short.", "Energies are from the valence-band top, and states are counted down to −12 eV. A shell may have gaps between its marks, so its centre is a mean and needn't be a level. Weight in a distant band can pull a mark far out, and the centre too.", "The U lowers the filled states of the shell that it acts on and raises the empty ones, so these figures depend on its size.", "The shares of the highest filled and the lowest empty state are means over any states that are degenerate with them. Those within 0.3 eV can differ, since a flatter band nearby can outweigh that state.", "The rest of the states lies in shells that aren't named, such as most elements' outer s, or in no orbital, as between the atoms. Most metals' empty p shells aren't projected on, so their neighbours' counts and shares take in part of that weight.", "The empty d shell of Ca is projected on for the shares, and not for the counts.", "The d shell of Ca is wide enough to take in part of the neighbours' states, so its weight in the filled states can be too high.", "The remaining notes are on the crystal's structure and ground state.", "In our tests on oxides, the gap in r²SCAN with a U missed measured ones by 0.5 eV on average, and was about as often too wide as too narrow.", "r²SCAN+U can choose the wrong magnetic order, or give one to a crystal that really has none."], "caution": "The crystal's structure or ground state is in some doubt; see the notes after the results.", "structure": {"cell": {"a": 3.229, "c": 15.419}, "sites": [["Ca", "3a", 0, 0, 0], ["V", "3b", 0, 0, 0.5], ["O", "6c", 0, 0, 0.2422]], "relaxed_in": "r²SCAN+U (U = 1 eV on V)", "starting_structure": "a calculated one from the Open Quantum Materials Database"}, "values": {"filled_shells": {"V 3d": {"electrons_per_atom": 3.5, "centre_eV": -1.28, "lower_mark_eV": -5.0, "upper_mark_eV": -0.1}, "O 2p": {"electrons_per_atom": 5.2, "centre_eV": -4.62, "lower_mark_eV": -5.8, "upper_mark_eV": -3.5}}, "shares_within_0.3_eV_of_the_valence_band_top_percent": {"V 3d": 87, "O 2p": 11, "Ca 3d": 1, "the rest": 1}, "shares_within_0.3_eV_of_the_conduction_band_bottom_percent": {"Ca 3d": 51, "V 3d": 39, "O 2p": 7, "the rest": 3}, "shares_of_the_highest_filled_state_percent": {"V 3d": 84, "O 2p": 15, "the rest": 1}, "shares_of_the_lowest_empty_state_percent": {"Ca 3d": 47, "V 3d": 43, "O 2p": 8, "the rest": 2}}, "ground_state": {"method": "r²SCAN+U", "program": "our DFT code", "energy_above_hull_meV_per_atom": 26, "magnetic_order": "antiferromagnetic"}, "notes_on_the_results": {"notes": ["The remaining notes are on the crystal's structure and ground state.", "The lowest calculated mixture of competing phases rests on the fitted energy of V, with which that metal's compounds are usually off by 0.1 eV for each of its atoms, and seldom by over 0.3. Alloys and other metal-rich compounds of V are left out in r²SCAN+U, and one of them might lower the mixture.", "In rougher runs, whose k-points may differ, another magnetic order has nearly the lowest one's energy, and a gap in r²SCAN+U that is about 0.4 eV narrower.", "A non-collinear magnetic order, of which none was calculated, is likely to be lower.", "In its magnetic order, a distortion strains the crystal by up to 0.4% and shifts atoms by up to 0.03 Å, which is averaged out in the structure that is given."]}, "run_times": {"this_property": ["Our DFT code, r²SCAN+U single point with density of states, 2 runs (16 atoms, 100 k-points, 1,089-point k-mesh for the density of states, spin-polarised): 49 to 57 s each on 16 vCPUs (AMD EPYC).", "Of these, the runs added for the analysis of the shells (methods run: r²SCAN+U) used 15 vCPU-minutes.", "Of these, the runs added for the analysis of the band edges (methods run: r²SCAN+U) used 13 vCPU-minutes.", "A calculation may also rest on runs that weren't added for it."]}}